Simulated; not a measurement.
{"formula": "Bi2Ge2S5", "space_group": "P-3m1", "property": "point defect", "of": {"defect": "Bi vacancy"}, "method": {"name": "r²SCAN+rVV10 supercell at one k-point, searched from several starting structures in PBEsol, corrected for its size, and set against HSE06's band edges", "program": "VASP 6.6.1, with our DFT code for the band edges and the permittivity, and pydefect 0.10.1 for the correction"}, "notes": ["At a charge of −1 or above, the vacancy's holes can bond the anions around it in many ways. So further starting structures brought those anions together, or moved one towards the empty site. The most promising new structures, if any, were also relaxed in r²SCAN+rVV10, and count where it finds them clearly lower. A still lower one isn't ruled out.", "The remaining notes are on the crystal's structure and ground state.", "The ground state's two gaps alone don't show whether spin–orbit coupling has inverted the bands.", "Without spin–orbit coupling, the gap in r²SCAN+rVV10 of a compound of Pb, Bi or Po can be far wider than the real one, as it is in PbTe and Bi₂Te₃.", "With spin–orbit coupling a gap in r²SCAN+rVV10 is usually too narrow, unless the bands are inverted, so it needn't be nearer the real one than the gap without."], "caution": "Some of these results are doubtful; see the notes after them.", "structure": {"cell": {"a": 3.925, "c": 15.657}, "sites": [["Bi", "2c", 0, 0, 0.3154], ["Ge", "2d", "1/3", "2/3", 0.0971], ["S", "1a", 0, 0, 0], ["S", "2d", "1/3", "2/3", 0.4099], ["S", "2d", "1/3", "2/3", 0.8074]], "relaxed_in": "r²SCAN+rVV10", "starting_structure": "a calculated one, made by putting other elements into a structure from the Materials Project or the Crystallography Open Database and relaxing it with the learned potential PET-OMat"}, "values": {"host_band_gap_eV": 0.98, "stable_charges": [1, -3], "further_charges_may_be_stable": true, "transition_levels": [{"charges": "+1/-3", "above_valence_band_eV": 0.02, "below_conduction_band_eV": 0.96}], "formation_energy_with_fermi_level_at_valence_band_top_eV": {"+1": 1.01, "-3": 1.1}, "formation_energy_with_fermi_level_in_mid_gap_eV": -0.38, "growth_for_these_energies": {"favours_the_defect": "most", "chemical_potentials_from_elements_at_0_K_eV": {"Bi": -0.24}, "in_equilibrium_with": ["the phases into which the crystal would decompose, in its place", "elemental Ge", "solid Bi₂S₃ from the Materials Project", "solid GeS₂ from the Materials Project"]}}, "ground_state": {"method": "r²SCAN+rVV10", "program": "our DFT code", "energy_above_hull_meV_per_atom": 85, "magnetic_order": "none"}, "notes_on_the_results": {"notes": ["By its imaginary polar vibration the perfect crystal would distort at 0 K, and these numbers are for the undistorted form.", "Charges from +1 to −3 were calculated, in a supercell of 63 atoms whose images lie 10.4 Å apart. There, at one mean-value k-point, away from Γ, VASP relaxed 25 defect structures with PBEsol, and then, with r²SCAN+rVV10, the best at each charge that the defect held. A relaxation stops, often at its first step in the second functional, once it is predicted to gain under 4 meV more in the first or 8 meV in the second, and that gain is counted. One that runs out of steps may have up to 50 meV left. The size correction (after Kumagai and Oba) uses a static permittivity taken as 18 to over 200 by axis. In our DFT code's perturbation theory with r²SCAN a polar vibration is imaginary, at 100i cm⁻¹, so the crystal has no static permittivity of its own, and that vibration is taken as real and very soft.", "Aligned by the mean electrostatic potential, HSE06's valence-band top lies 0.19 eV below r²SCAN+rVV10's, and its conduction-band bottom 0.08 eV above r²SCAN+rVV10's, whose gap is 0.72 eV with the supercell's settings. These values leave out spin–orbit coupling, which narrows the ground state's gap by 0.34 eV. Unless it is said below, a deep level stays put while those edges move, so its depth changes by that edge's shift.", "The level (+1/−3) takes more than one electron at once, but there the charge 0 lies 0.05 eV higher by a hydrogen-like estimate, −1 lies 0.03 eV higher by a hydrogen-like estimate and −2 lies 0.01 eV higher by a hydrogen-like estimate, so near that a negative U isn't shown.", "At a charge of −3, its 6 nearest S (at first 2.71 to 2.97 Å away) move by up to 0.1 Å outwards and 0.1 Å inwards. At a charge of +1, one S atom nearby moves 2.5 Å, into the empty site, and then has 2 S at 2.07 Å.", "At a charge of −1 it or the atoms near it can rearrange, but the best such structure that was found misses being stable by 0.76 eV where it comes nearest: one S atom nearby moves 1.0 Å towards the site, and then has 1 S at 2.07 Å, while one other S atom moves 0.9 Å towards the site.", "These energies put the crystal 85 meV per atom above its competing phases of other formulas, so it is taken as level with them, which narrows the chemical potentials' range or fixes them.", "With the Fermi level less than 0.62 eV below the conduction-band bottom its energy is below zero, so it would form until it had pushed the Fermi level back. No growth is in equilibrium with so unstable a crystal. Its own atoms' chemical potentials are on average 0.09 eV higher than those that are used, and one element's may be many times that, which would shift the formation energies, but not the levels.", "The level (+1/−3) lies so near the valence-band top that the charge +1 may not be stable. Only the nearest neighbours are listed, so longer bonds may be left out."], "on_the_method": {"known_error": "This sort of defect wasn't checked systematically, but donors' levels deeper than 0.1 eV were 0.4 eV from measured ones on average, and anion vacancies' 0.6 eV; formation energies were 0.5 eV off for Schottky and Frenkel pairs, nearly all in halides, and a like calculation of neutral oxygen vacancies was 0.8 eV off."}}, "run_times": {"this_property": ["Our DFT code, r²SCAN single point (9 atoms, 72 k-points): 7 s on 4 vCPUs (Intel Xeon Platinum 8375C).", "Our DFT code, r²SCAN single point (9 atoms, 225 k-points): 8 s on 4 vCPUs (AMD EPYC).", "Our DFT code, r²SCAN single point with band energies, 4 runs (9 atoms, 144 k-points): from 4 s (bands at 4 k-points) to 16 s (bands at 96 k-points) on 4 vCPUs (AMD EPYC), summing to 36 s.", "Our DFT code, HSE06 single point with band energies (9 atoms, 98 k-points, bands at 3 k-points): 64 s on 16 vCPUs (AMD EPYC).", "Our DFT code, r²SCAN DFPT Γ-point phonons, permittivity and Born charges with their ground state (9 atoms, 144 k-points, 972-point k-mesh for the density and further k-points of its own for the field's response): 3.7 min on 4 vCPUs (AMD EPYC 9R45).", "pydefect, finite-size charge corrections, 26 runs: 2 to 5 s each on 4 vCPUs, summing to 97 s.", "Its runs, timed or not, include those on the perfect crystal, and any on an element, but not those behind its hull of competing phases."]}}